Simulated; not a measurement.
{"formula": "Sc2Rh", "space_group": "Fddd", "property": "electric field gradients and quadrupole couplings", "method": {"name": "r²SCAN", "program": "dft", "known_error": "In our tests on 74 crystals, none a known magnet or with a U, 83 quadrupole couplings lay typically 10% from the measured ones, but small ones can be far off, and in four salts with nearly degenerate d orbitals Fe's Mössbauer splittings were mostly 1.6 to 3 times too large."}, "notes": ["The gradients are for atoms at rest. Vzz is the tensor's principal value of largest size. A coupling is the size of eQVzz/h, for the isotope's tabulated quadrupole moment Q (Stone, IAEA, INDC(NDS)-0833, 2021). A site's number counts its element's sites in the structure's order.", "The gradients are those of the magnetic state, whose order, uneven filling of the orbitals or slight distortion can give a site a gradient or an asymmetry that the structure's symmetry forbids. Where it makes a site's atoms differ, the largest is given. An NQR line leaves out the hyperfine field of that order, which would split it."], "caution": "Some of these results are doubtful; see the notes after them.", "values": {"sites": {"Sc1": {"Vzz_1e21_V_per_m2": -4.35, "asymmetry": 0.71, "Vzz_axis": "at 37° to its shortest bond (to Rh)", "isotope": "45Sc", "quadrupole_coupling_size_MHz": 23.1, "highest_NQR_line_MHz": 4.69}, "Sc2": {"Vzz_1e21_V_per_m2": -4.08, "asymmetry": 0.92, "Vzz_axis": "at 30° to its shortest bond (to Rh)", "isotope": "45Sc", "quadrupole_coupling_size_MHz": 21.7, "highest_NQR_line_MHz": 4.23}, "Rh": {"Vzz_1e21_V_per_m2": -16.3, "asymmetry": 0.18}}}, "structure": {"origin_choice": 2, "cell": {"a": 5.179, "b": 10.278, "c": 18.044}, "sites": [["Sc", "16f", 0.125, 0.2817, 0.125], ["Sc", "16g", 0.125, 0.125, 0.5356], ["Rh", "16g", 0.125, 0.125, 0.2485]], "relaxed_in": "r²SCAN", "starting_structure": "a calculated one, made by putting other elements into a structure from the Materials Project or the Crystallography Open Database and relaxing it with the learned potential PET-OMat"}, "ground_state": {"method": "r²SCAN", "program": "dft", "energy_above_hull_meV_per_atom": 42, "magnetic_order": "ferromagnetic", "kind_of_order_is_decided_in_this_method": false}, "notes_on_the_results": {"notes": ["At Rh, a coarser mesh of k-points may change the gradient by up to a quarter, or by 0.04 × 10²¹ V/m² where it is small.", "Where the asymmetry is near 1, Vzz's sign and axis say little.", "The remaining notes are on the crystal's structure and ground state.", "Another structure of this formula, one built by analogy with a form of Sc₂Ir, in space group Fd-3m, lies 15 meV per atom below the crystal.", "The magnetic order is undecided, since the lowest states are too close to rank with confidence. DFT often gives a metal weak moments that the real one lacks, so this one's may not be real."]}, "run_times": {"this_property": ["r²SCAN single point with electric field gradients, 2 runs (12 atoms, spin-polarised): 45 s (480 k-points) and 68 s (768 k-points) on 16 vCPUs (Intel Xeon)."]}}